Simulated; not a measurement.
{"formula": "CdZn4O5", "space_group": "I-4m2", "property": "Pockels effect", "method": {"name": "r²SCAN perturbation theory for χ⁽²⁾, the Raman tensors, the Born charges and the vibrations at Γ, in a clamped cell at 0 K and at low optical frequency", "program": "The DFT code, with our own scripts for combining those by Veithen, Gonze and Ghosez's formula", "known_error": "In our tests on three crystals whose gaps in r²SCAN are under 1.5 eV, CdSe's r was 0.9 times the measured one, GaAs's 1.4 times, and CuCl's had the wrong sign."}, "notes": ["r is in Voigt's notation, with x, y and z along a, b and c. Symmetry gives the entries that aren't listed, and all change sign in the inverted crystal.", "Each largest value is over all polarisations of the light and directions of the field. The field's sense, which isn't given, is the one that makes r positive, and its parts' signs follow that.", "A field E changes the refractive index n by −n³rE/2.", "r²SCAN can make the gap of an oxide of Zn far too narrow and the electrons' response too large, as in our tests it made ZnO's d₃₃ three times what Zu et al. (arXiv:2304.14532) measured.", "The remaining notes are on the crystal's structure and ground state.", "The gap of an oxide of Zn, Cd, In or tetravalent Sn in r²SCAN is often half the real one."], "structure": {"cell": {"a": 3.276, "c": 23.46}, "sites": [["Cd", "2a", 0, 0, 0], ["Zn", "4e", 0, 0, 0.2028], ["Zn", "4e", 0, 0, 0.3914], ["O", "2c", 0, 0.5, 0.25], ["O", "4f", 0, 0.5, 0.0615], ["O", "4f", 0, 0.5, 0.6557]], "relaxed_in": "r²SCAN", "starting_structure": "a calculated one, made by putting other elements into a structure from the Materials Project or the Crystallography Open Database and relaxing it with the learned potential PET-OMat"}, "values": {"largest_r_pm_per_V": 6.22, "largest_n3r_pm_per_V": 73.2, "largest_n3r_over_the_permittivity_along_the_field_pm_per_V": 7.14, "of_the_largest_r": {"light_polarised": "at θ = 60° from z and φ = 0° from x", "field": "at θ = 45° from z and φ = 0° from x", "electrons_part_pm_per_V": 7.66, "ions_part_pm_per_V": -1.44, "clamped_permittivity_along_the_field": 10.3, "vibrations_that_give_most": [{"frequency_cm-1": 383, "part_pm_per_V": -0.46, "kinetic_energy": "82% on O and 16% on Zn"}, {"frequency_cm-1": 355, "part_pm_per_V": -0.43, "kinetic_energy": "88% on O"}, {"frequency_cm-1": 402, "part_pm_per_V": -0.39, "kinetic_energy": "83% on O and 16% on Zn"}]}, "r_pm_per_V": {"r13": -5.85, "r51": -5.09}, "electrons_parts_pm_per_V": {"r13": -6.74, "r51": -6.66}, "ions_parts_pm_per_V": {"r13": 0.89, "r51": 1.57}, "refractive_indices_for_light_polarised": {"across c": 2.271, "along c": 2.284}}, "ground_state": {"method": "r²SCAN", "program": "dft", "energy_above_hull_meV_per_atom": 38, "magnetic_order": "none"}, "notes_on_the_results": {"notes": ["The electrons' response keeps r²SCAN's own gap, which is about 0.7 eV on its k-mesh, though a mesh can miss the band edges. The cell is clamped, as above its acoustic resonances, so the part that a piezoelectric strain adds is left out.", "The product n³r is largest for about the same light and field as r.", "The ratio of n³r to the clamped permittivity along the field is largest for about the same light and field as r."]}, "run_times": {"this_property": ["r²SCAN DFPT Raman tensors and χ⁽²⁾ with their ground state (10 atoms, 81 k-points, 3,125-point k-mesh for the density and further k-points of its own for the field's response): 25 min on 16 vCPUs (AMD EPYC).", "r²SCAN DFPT Γ-point phonons, permittivity and Born charges with their ground state (10 atoms, 288 k-points, 1,944-point k-mesh for the density and further k-points of its own for the field's response): 9.3 min on 4 vCPUs (Intel Xeon 6975P-C).", "Together these used 7.4 vCPU-hours."]}}